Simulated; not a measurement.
{"formula": "Na4HgPt3O8", "space_group": "C2/m", "property": "relaxed structure and formation energy", "method": {"name": "r²SCAN", "program": "dft", "known_error": "On oxides and halides in our tests, it missed measured formation enthalpies by 0.07 eV per atom and volumes by 1% on average. Its competing phases and elements may have used any of our builds. Put on one zero, their energies agreed within 0.13 meV per atom in nine of ten, but about one magnetic run in fifty ended in another state."}, "notes": ["A learned potential took the relaxation's first steps, and DFT finished it. No distortion of lower symmetry was looked for, except any that an order of spins or orbitals brings, so the crystal may be unstable against one.", "The values with spin–orbit coupling rest on a further run, with no atom moved. All the others leave it out.", "The hull is built from a list of measured and predicted phases of these elements, in the same method. Most of those were relaxed by a learned potential and then loosely by DFT, which in a few left the potential's cell as it was.", "In our tests the cohesive energies of 22 transition metals missed by 0.4 eV per atom on average, and a compound carries its elements' errors in proportion.", "A label such as Na1 counts that element's sites, in the structure's order.", "The formation energy is relative to bcc Na, solid Hg, fcc Pt and O₂ molecules.", "Our list of phases has no other structure of this formula, so none was compared.", "In our tests on compounds of Rh, Ir, Pd, Pt or Au with oxygen or a halogen, the gap in r²SCAN was typically 30 to 50% narrower than HSE06's, which may itself be too wide."], "caution": "Some of these results are doubtful; see the notes after them.", "values": {"formation_energy_eV_per_atom": -1.072, "energy_above_hull_meV_per_atom": 62, "cohesive_energy_eV_per_atom": 3.86, "band_gap_eV": 1.47, "density_g_per_cm3": 8.38, "volume_Å3_per_atom": 12.45, "magnetic_order": "none", "formation_energy_with_spin_orbit_eV_per_atom": -1.08, "band_gap_with_spin_orbit_eV": 1.42, "dimensions_of_bonding": 3, "is_polar": false, "nearest_neighbours_Å": {"Pt–O": 2.02, "Na–O": 2.21, "Hg–O": 2.27}, "neighbours": {"Na1": "6 O (2 at 2.21 and 4 at 2.52 Å, the nearest two 180° apart) [NaO₆ octahedron, uneven bonds, angles 75 to 105°]", "Na2": "6 O (4 at 2.29 and 2 at 2.49 Å)", "Na3": "4 O (2 at 2.34 and 2 at 2.40 Å) [NaO₄ square, angles 84 to 96°]", "Hg": "6 O (4 at 2.27 and 2 at 2.78 Å) [HgO₄ square, angles 80 to 100°]", "Pt1": "4 O at 2.02 Å [PtO₄ square]", "Pt2": "6 O (2 at 2.04 and 4 at 2.05 Å) [PtO₆ octahedron, angles 79 to 101°]", "O1": "2 Pt at 2.05 Å and 3 Na (1 at 2.21 and 2 at 2.40 Å)", "O2": "2 Pt at 2.05 Å (101° apart), 3 Na (2 at 2.34 and 1 at 2.49 Å) and 1 Hg at 2.78 Å", "O3": "2 Pt at 2.02 and 2.04 Å (119° apart), 1 Hg at 2.27 Å and 2 Na at 2.29 and 2.52 Å"}, "shortest_distances_of_other_pairs_Å": {"Na–Hg": 3.02, "Na–Pt": 3.02, "Na–Na": 3.15, "Hg–Pt": 3.15, "Pt–Pt": 3.15}, "lowest_mixture_of_other_formulas": [{"formula": "Na2PtO3", "space_group": "Fddd", "share_of_atoms": 0.75, "formation_energy_eV_per_atom": -1.335, "structure_is_from": "the Materials Project"}, {"formula": "HgPt3O6", "space_group": "Cmmm", "share_of_atoms": 0.184, "formation_energy_eV_per_atom": -0.631, "structure_is_by_analogy": true}, {"formula": "PtHg4", "space_group": "Im-3m", "share_of_atoms": 0.037, "formation_energy_eV_per_atom": -0.153, "structure_is_from": "the Materials Project"}, {"formula": "HgO", "space_group": "Pnma", "share_of_atoms": 0.029, "formation_energy_eV_per_atom": -0.403, "structure_is_from": "the Materials Project"}], "energy_above_that_mixture_meV_per_atom": 62}, "structure": {"cell": {"a": 11.664, "b": 6.305, "c": 6.042, "beta": 116.27}, "sites": [["Na", "2a", 0, 0, 0], ["Na", "2b", 0, 0.5, 0], ["Na", "4f", 0.25, 0.25, 0.5], ["Hg", "2c", 0, 0, 0.5], ["Pt", "2d", 0, 0.5, 0.5], ["Pt", "4e", 0.25, 0.25, 0], ["O", "4i", 0.2113, 0, 0.1743], ["O", "4i", 0.2621, 0, 0.7954], ["O", "8j", 0.0593, 0.277, 0.7688]], "relaxed_in": "r²SCAN", "before_relaxation": {"source": "a calculated one from the Alexandria database", "space_group": "C2/m", "cell": {"a": 11.876, "b": 6.412, "c": 6.138, "beta": 116.43}, "sites": [["Na", "2a", 0, 0, 0], ["Na", "2b", 0, 0.5, 0], ["Na", "4f", 0.25, 0.25, 0.5], ["Hg", "2c", 0, 0, 0.5], ["Pt", "2d", 0, 0.5, 0.5], ["Pt", "4e", 0.25, 0.25, 0], ["O", "4i", 0.2105, 0, 0.172], ["O", "4i", 0.2618, 0, 0.7966], ["O", "8j", 0.0597, 0.2793, 0.7673]]}}, "notes_on_the_results": {"notes": ["Through its 6 O, Na1 shares edges with 2 Na, 2 Hg and 4 Pt, and corners with 4 Na (Na–O–Na 99°) and 4 Pt. Through its 6 O, Na2 shares edges with 2 Na and 6 Pt, and corners with 4 Na (Na–O–Na 93°) and 6 Hg. Through its 4 O, Na3 shares edges with 2 Na and 2 Pt, and corners with 4 Na (Na–O–Na 93 to 99°), 2 Hg and 4 Pt. Through its 6 O, Hg shares edges with 2 Na and 6 Pt, and corners with 10 Na. Through its 4 O, Pt1 shares edges with 2 Na and 2 Hg, and corners with 4 Na and 4 Pt (Pt–O–Pt 119°). Through its 6 O, Pt2 shares edges with 6 Na, 2 Hg and 2 Pt, and corners with 4 Na and 2 Pt (Pt–O–Pt 119°).", "No moments survive from a start with parallel spins.", "Whether the band gap is direct is left open, since the calculated cell is nearly 2 copies of a smaller one, whose bands it folds together."]}, "run_times": {"relaxation_and_ground_state": ["The learned potential PET-MAD, first guess at the structure, which DFT may not use (16 atoms): 12 s on 4 vCPUs (Intel Xeon).", "r²SCAN single point, 2 runs (16 atoms): 12 s (30 k-points) and 26 s (48 k-points, spin-polarised) on 4 vCPUs (Intel Xeon).", "r²SCAN single point (16 atoms, 192 k-points): 5 s on 16 vCPUs (Intel Xeon).", "r²SCAN relaxation (16 atoms, 48 k-points, 5 steps): 4 s on 16 vCPUs (AMD EPYC).", "r²SCAN single point with band energies (16 atoms, 48 k-points, bands at 109 k-points): 6 s on 16 vCPUs (Intel Xeon).", "r²SCAN single point with band energies, 2 runs (16 atoms, 48 k-points): 16 s (bands at 15 k-points) and 23 s (bands at 47 k-points) on 4 vCPUs (Intel Xeon).", "r²SCAN+SOC single point with band energies (16 atoms, 30 k-points, bands at 11 k-points): 12 s on 16 vCPUs (Intel Xeon).", "Together these used 13 vCPU-minutes."]}}